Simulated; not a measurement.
{"conductor": "Mo (bcc)", "space_group": "Im-3m (229)", "shape": "a free-standing (100) film", "atoms_in_the_bare_cut's_repeat": "Mo4", "nominal_thickness_nm_at_r²SCAN's_lattice": 0.63, "series": ["The (100) films of Mo (bcc)", "Conductors' bare films of about 0.7 nm in thickness"], "about": "The ballistic conductance counts the channels that are open along the current, with the atoms at rest. It's the most that this perfect periodic structure could pass, with ideal contacts, and isn't a resistivity: a real line conducts far less once it's longer than a mean free path, and roughness can scatter its surface's states most.", "method": "Plane-wave PAW DFT in VASP, in r²SCAN, PBEsol, RPBE and PBEsol+SOC, at 450 eV, with the datasets Mo_pv, about 15 Å of vacuum and no dipole correction. The structure is r²SCAN's, and in PBEsol and RPBE it's scaled evenly to that method's own bulk volume, without being relaxed again. PBEsol+SOC adds spin–orbit coupling to PBEsol's converged potential, without further self-consistency. The self-consistent run, which gives the work function, has a Gaussian smearing of 0.06 eV, and k-points that span 60 Å or more. In its fixed potential we took the bands and their slopes at 1008 k-points in r²SCAN, on a mesh that is 3 times as fine near the Fermi level. Our own script then continued each level linearly across its cell of that mesh, found the chemical potential at 300 K, and averaged the number of open channels over the electrons' energies. The bulk's values are calculated likewise, along the same direction. The nominal thickness is that of a layer that holds the conductor's atoms at the bulk's mean volume for an atom. The excess energy is at 0 K, over as much of the bulk crystal as its atoms make. 1 fΩ m² is 10⁻¹⁵ Ω m², and one quantum is 77.5 µS.", "structure_found_by": "It's a flat cut through the crystal. It keeps r²SCAN's bulk lattice along its plane, in the shortest repeat. PBEsol relaxed all its atoms, both as cut and from a shaken start with no symmetry. The shaken one ended no lower, to within 4 meV, so r²SCAN then relaxed the other. Longer repeats and other packings weren't searched, so it needn't be the lowest form, and a real film might reconstruct or break up. r²SCAN's relaxation has 0.1 eV of smearing, and k-points that span 40 Å or more. With those it also tried a start with parallel moments and one with mixed signs. The cell is 0.008 eV lower with moments, so it was relaxed again with them, and the other methods start from those. Each method's final run also started from larger moments, whose state is taken, with no further relaxation, if it's over 3 meV lower. Another magnetic order may be lower still.", "tests": "Our sums gave free electrons' exact conductance within 1% in one, two and three dimensions, but they can miscount at a node or a small gap, usually upwards, unless the mesh there is very fine. Several metals' bulk conductances are within about 1% of those that a second code, our DFT code, gave by another method, and CoSi's and CuAl2's within 3%. A finer mesh moved most tested bulks' by at most about 1%. In seven films, of Cu, Ru, Mo, NiAl, MoP, CoSi and NbAs, a cutoff of 600 eV, 5 Å more vacuum, denser k-points or a finer mesh for the bands moved r²SCAN's conductance by at most 1.1%, its excess energy by 0.4% and its work function by 0.03 eV (0.7%). ", "lab_check": "The conductance hasn't been checked against measurements. The work functions missed our check, on 24 clean faces of ten elements, in films of 1.5 nm or more, against Derry, Kern and Worth's recommended values (as arXiv:1902.07811 quotes them). On average r²SCAN's were 0.28 eV (5.9%) off, PBEsol's 0.20 eV (4.2%) and RPBE's 0.41 eV (8.7%), mostly too low, where our mark was 5%. Their changes between faces were 38 to 43% off, against a mark of 35%, though about 89% had the right sign.", "doubts": ["Some of these results are doubtful; see the notes after them."], "results": {"r²SCAN": {"ballistic_conductance_along": {"[001]": {"in_quanta_of_2e2_over_h_per_nm_of_width": 9.75, "per_area_of_the_cross_section_per_fOhm_m2": 1.2, "the_bulk's_per_fOhm_m2": 1.23, "over_the_bulk's": 0.972, "quanta_with_the_chemical_potential_shifted_by_eV": {"-0.2": 10.9, "-0.1": 10.2, "+0.1": 9.29, "+0.2": 8.67}, "percent_in_the_up_spin": 40, "conductivity_over_the_bulk's_if_all_states_had_one_lifetime": 0.538}, "[011]": {"in_quanta_of_2e2_over_h_per_nm_of_width": 9.02, "per_area_of_the_cross_section_per_fOhm_m2": 1.11, "the_bulk's_per_fOhm_m2": 1.15, "over_the_bulk's": 0.963, "quanta_with_the_chemical_potential_shifted_by_eV": {"-0.2": 10.2, "-0.1": 9.43, "+0.1": 8.48, "+0.2": 7.85}, "percent_in_the_up_spin": 38, "conductivity_over_the_bulk's_if_all_states_had_one_lifetime": 0.538}}, "density_of_states_at_the_chemical_potential_per_eV_and_atom_of_the_conductor": 1.01, "the_bulk's_density_of_states": 0.543, "work_function_eV": 3.74, "excess_energy_eV_per_atom": 1.071, "excess_energy_per_nominal_surface_J_m2": 3.45, "moments_in_the_atoms'_spheres_muB": {"least": -0.1, "most": 0.38, "sum": 0.56}}, "PBEsol": {"lengths_scaled_by": 0.992, "ballistic_conductance_along": {"[001]": {"in_quanta_of_2e2_over_h_per_nm_of_width": 11.2, "per_area_of_the_cross_section_per_fOhm_m2": 1.39, "the_bulk's_per_fOhm_m2": 1.31, "over_the_bulk's": 1.06, "quanta_with_the_chemical_potential_shifted_by_eV": {"-0.2": 11.3, "-0.1": 12.7, "+0.1": 9.21, "+0.2": 8.28}, "conductivity_over_the_bulk's_if_all_states_had_one_lifetime": 0.521}, "[011]": {"in_quanta_of_2e2_over_h_per_nm_of_width": 9.97, "per_area_of_the_cross_section_per_fOhm_m2": 1.23, "the_bulk's_per_fOhm_m2": 1.23, "over_the_bulk's": 0.999, "quanta_with_the_chemical_potential_shifted_by_eV": {"-0.2": 11.0, "-0.1": 11.8, "+0.1": 8.14, "+0.2": 7.44}, "conductivity_over_the_bulk's_if_all_states_had_one_lifetime": 0.521}}, "density_of_states_at_the_chemical_potential_per_eV_and_atom_of_the_conductor": 1.41, "the_bulk's_density_of_states": 0.584, "work_function_eV": 3.94, "excess_energy_eV_per_atom": 1.09, "excess_energy_per_nominal_surface_J_m2": 3.57, "moments_in_the_atoms'_spheres_muB": "none"}, "RPBE": {"lengths_scaled_by": 1.0062, "ballistic_conductance_along": {"[001]": {"in_quanta_of_2e2_over_h_per_nm_of_width": 11.0, "per_area_of_the_cross_section_per_fOhm_m2": 1.34, "the_bulk's_per_fOhm_m2": 1.25, "over_the_bulk's": 1.08, "quanta_with_the_chemical_potential_shifted_by_eV": {"-0.2": 11.0, "-0.1": 12.4, "+0.1": 8.5, "+0.2": 7.89}, "conductivity_over_the_bulk's_if_all_states_had_one_lifetime": 0.523}, "[011]": {"in_quanta_of_2e2_over_h_per_nm_of_width": 9.79, "per_area_of_the_cross_section_per_fOhm_m2": 1.2, "the_bulk's_per_fOhm_m2": 1.17, "over_the_bulk's": 1.02, "quanta_with_the_chemical_potential_shifted_by_eV": {"-0.2": 10.5, "-0.1": 11.5, "+0.1": 7.45, "+0.2": 7.09}, "conductivity_over_the_bulk's_if_all_states_had_one_lifetime": 0.523}}, "density_of_states_at_the_chemical_potential_per_eV_and_atom_of_the_conductor": 1.5, "the_bulk's_density_of_states": 0.602, "work_function_eV": 3.65, "excess_energy_eV_per_atom": 0.942, "excess_energy_per_nominal_surface_J_m2": 3.0, "moments_in_the_atoms'_spheres_muB": "none"}, "PBEsol+SOC": {"lengths_scaled_by": 0.992, "ballistic_conductance_along": {"[001]": {"in_quanta_of_2e2_over_h_per_nm_of_width": 11.0, "per_area_of_the_cross_section_per_fOhm_m2": 1.36, "the_bulk's_per_fOhm_m2": 1.3, "over_the_bulk's": 1.05, "quanta_with_the_chemical_potential_shifted_by_eV": {"-0.2": 9.9, "-0.1": 12.2, "+0.1": 8.9, "+0.2": 8.09}, "conductivity_over_the_bulk's_if_all_states_had_one_lifetime": 0.504}, "[011]": {"in_quanta_of_2e2_over_h_per_nm_of_width": 9.84, "per_area_of_the_cross_section_per_fOhm_m2": 1.22, "the_bulk's_per_fOhm_m2": 1.22, "over_the_bulk's": 0.997, "quanta_with_the_chemical_potential_shifted_by_eV": {"-0.2": 9.65, "-0.1": 11.4, "+0.1": 7.87, "+0.2": 7.25}, "conductivity_over_the_bulk's_if_all_states_had_one_lifetime": 0.504}}, "density_of_states_at_the_chemical_potential_per_eV_and_atom_of_the_conductor": 1.46, "the_bulk's_density_of_states": 0.583}}, "agreement_on_the_conductance_per_area": {"[001]": {"range_across_methods_as_percent_of_their_mean": 14, "it_is": "within 3% of the bulk's in at least one method"}, "[011]": {"range_across_methods_as_percent_of_their_mean": 11, "it_is": "within 3% of the bulk's in at least one method"}}, "inside_the_film": {"about": "In r²SCAN. The shares of the conductance along [001] weigh each state by its projections on the atoms' spheres, which favour d orbitals.", "layers": 4, "spacings_of_the_top_layers_in_the_bulk_and_here_A": [[1.577, 1.33], [1.577, 1.73], [1.577, 1.33]], "percent_of_the_conductance_by_layer_from_the_top": [["Mo", 34.8], ["Mo", 15.2], ["Mo", 15.2], ["Mo", 34.8]]}, "structure_in_r²SCAN": {"repeat_A": [[3.1541, 0.0, 0.0], [0.0, 3.1541, 0.0]], "currents'_directions": {"[001]": [1.0, 0.0, 0.0], "[011]": [0.707, -0.707, 0.0]}, "atoms_A": [["Mo", 1.577, 1.577, 7.655], ["Mo", 0.0, 0.0, 8.985], ["Mo", 1.577, 1.577, 10.715], ["Mo", 0.0, 0.0, 12.045]], "their_moments_muB": [0.33, -0.09, -0.09, 0.33]}, "notes_on_the_results": {"doubts": ["It has moments in r²SCAN, unlike the bulk in these runs. r²SCAN tends to overestimate a metal's moments, so they may be too large or spurious.", "The methods differ by over half on the largest moment, which is part of their spread."]}, "run_times": ["r²SCAN relaxation of a bulk crystal, in VASP, 2 runs (1 atoms): 13 to 24 s each on 16 vCPUs (AMD EPYC).", "r²SCAN bands of a bulk crystal, in VASP (1 atoms): 185 s on 16 vCPUs (AMD EPYC).", "PBEsol relaxation of a bulk crystal, in VASP, 2 runs (1 atoms): 6 to 12 s each on 16 vCPUs (AMD EPYC).", "PBEsol bands of a bulk crystal, in VASP (1 atoms): 104 s on 16 vCPUs (AMD EPYC).", "RPBE relaxation of a bulk crystal, in VASP, 2 runs (1 atoms): 9 to 10 s each on 16 vCPUs (AMD EPYC).", "RPBE bands of a bulk crystal, in VASP (1 atoms): 79 s on 16 vCPUs (AMD EPYC).", "PBEsol bands with spin–orbit coupling of a bulk crystal, in VASP (1 atoms): 336 s on 16 vCPUs (AMD EPYC).", "PBEsol relaxation of a film, in VASP, 2 runs (4 atoms): 30 to 125 s each on 16 vCPUs (AMD EPYC, Intel Xeon).", "r²SCAN relaxation of a film, in VASP, 2 runs (4 atoms): 95 to 258 s each on 16 vCPUs (AMD EPYC).", "r²SCAN single point of a film, in VASP, 3 runs (4 atoms): 144 to 220 s each on 16 vCPUs (AMD EPYC, Intel Xeon).", "r²SCAN bands of a film, in VASP (4 atoms): 2,200 s on 16 vCPUs (AMD EPYC).", "r²SCAN single point of a bulk crystal, in VASP (1 atoms): 25 s on 16 vCPUs (Intel Xeon).", "PBEsol bands of a film, in VASP (4 atoms): 1,002 s on 16 vCPUs (AMD EPYC).", "PBEsol single point of a film, in VASP (4 atoms): 89 s on 16 vCPUs (AMD EPYC).", "PBEsol single point of a bulk crystal, in VASP (1 atoms): 27 s on 16 vCPUs (Intel Xeon).", "RPBE bands of a film, in VASP (4 atoms): 1,170 s on 16 vCPUs (Intel Xeon).", "RPBE single point of a film, in VASP (4 atoms): 172 s on 16 vCPUs (AMD EPYC).", "RPBE single point of a bulk crystal, in VASP (1 atoms): 15 s on 16 vCPUs (AMD EPYC).", "PBEsol bands with spin–orbit coupling of a film, in VASP (4 atoms): 2,784 s on 16 vCPUs (Intel Xeon)."]}